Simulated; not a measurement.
{"formula": "CaHfCu4Al2", "space_group": "P-6m2", "property": "relaxed structure and formation energy", "method": {"name": "r²SCAN", "program": "dft", "known_error": "On alloys and other crystals with few anions or none in our tests, it missed measured formation enthalpies by 0.05 eV per atom and volumes by 1.5% on average. Its competing phases and elements may have used any of our builds. Put on one zero, their energies agreed within 0.13 meV per atom in nine of ten, but about one magnetic run in fifty ended in another state."}, "notes": ["A learned potential took the relaxation's first steps, and DFT finished it. No distortion of lower symmetry was looked for, except any that an order of spins or orbitals brings, so the crystal may be unstable against one.", "The values with spin–orbit coupling rest on a further run, with no atom moved. All the others leave it out.", "The hull is built from a list of measured and predicted phases of these elements, in the same method. Most of those were relaxed by a learned potential and then loosely by DFT, which in a few left the potential's cell as it was.", "In our tests the cohesive energies of 22 transition metals missed by 0.4 eV per atom on average, and a compound carries its elements' errors in proportion.", "The states at the Fermi level are averaged over about 0.1 eV.", "A label such as Cu1 counts that element's sites, in the structure's order.", "The formation energy is relative to fcc Ca, hcp Hf, fcc Cu and fcc Al.", "Our list of phases has no other structure of this formula, so none was compared."], "structure": {"cell": {"a": 4.231, "c": 8.504}, "sites": [["Ca", "1a", 0, 0, 0], ["Hf", "1d", "1/3", "2/3", 0.5], ["Cu", "2g", 0, 0, 0.3464], ["Cu", "2h", "1/3", "2/3", 0.1931], ["Al", "2i", "2/3", "1/3", 0.2902]], "relaxed_in": "r²SCAN", "before_relaxation": {"source": "a calculated one from the Open Quantum Materials Database", "space_group": "P-6m2", "cell": {"a": 4.268, "c": 8.363}, "sites": [["Ca", "1a", 0, 0, 0], ["Hf", "1d", "1/3", "2/3", 0.5], ["Cu", "2g", 0, 0, 0.3454], ["Cu", "2h", "1/3", "2/3", 0.1825], ["Al", "2i", "2/3", "1/3", 0.2859]]}}, "values": {"formation_energy_eV_per_atom": -0.28, "energy_above_hull_meV_per_atom": 50, "cohesive_energy_eV_per_atom": 4.18, "band_gap_eV": 0.0, "states_at_fermi_level_per_eV_per_atom": 0.43, "unenhanced_sommerfeld_coefficient_mJ_per_K2_per_mol_of_atoms": 1.01, "density_g_per_cm3": 6.63, "volume_Å3_per_atom": 16.48, "magnetic_order": "none", "formation_energy_with_spin_orbit_eV_per_atom": -0.28, "band_gap_with_spin_orbit_eV": 0.0, "states_at_fermi_level_with_spin_orbit_per_eV_per_atom": 0.43, "dimensions_of_bonding": 3, "is_polar": false, "nearest_neighbours_Å": {"Cu–Al": 2.49, "Hf–Cu": 2.61, "Ca–Cu": 2.94}, "neighbours": {"Ca": "8 Cu (6 at 2.94 and 2 at 2.95 Å) and 6 Al at 3.47 Å", "Hf": "8 Cu (2 at 2.61 and 6 at 2.77 Å) and 6 Al at 3.03 Å", "Cu1": "3 Al at 2.49 Å, 4 Cu (1 at 2.61 and 3 at 2.77 Å), 3 Hf at 2.77 Å and 1 Ca at 2.95 Å", "Cu2": "3 Al at 2.58 Å, 1 Hf at 2.61 Å, 4 Cu (3 at 2.77 and 1 at 3.29 Å) and 3 Ca at 2.94 Å", "Al": "6 Cu (3 at 2.49 and 3 at 2.58 Å), 3 Hf at 3.03 Å and 3 Ca at 3.47 Å"}, "shortest_distances_of_other_pairs_Å": {"Al–Al": 3.57}, "lowest_mixture_of_other_formulas": [{"formula": "Hf6Cu16Al7", "space_group": "Fm-3m", "share_of_atoms": 0.453, "formation_energy_eV_per_atom": -0.364, "structure_is_by_analogy": true}, {"formula": "CaCu2Al", "space_group": "P6_3/mmc", "share_of_atoms": 0.312, "formation_energy_eV_per_atom": -0.279, "structure_is_from": "Alexandria"}, {"formula": "Ca3Cu4Al2", "space_group": "C2/m", "share_of_atoms": 0.141, "formation_energy_eV_per_atom": -0.261, "structure_is_from": "Alexandria"}, {"formula": "HfCuAl", "space_group": "P-62m", "share_of_atoms": 0.094, "formation_energy_eV_per_atom": -0.441, "structure_is_from": "Alexandria"}], "energy_above_that_mixture_meV_per_atom": 50}, "notes_on_the_results": {"notes": ["No lower state came from starting with parallel spins. The relaxation ended with a net 0.22 μB in its cell of 8 atoms, which counts as only a trace, so the final run had no spin."]}, "run_times": {"relaxation_and_ground_state": ["The learned potential PET-MAD, first guess at the structure, which DFT may not use (8 atoms): 12 s on 4 vCPUs (Intel Xeon).", "r²SCAN single point, 5 runs (8 atoms): from 11 s (405 k-points, light settings) to 28 s (405 k-points, spin-polarised, light settings) on 4 vCPUs (AMD EPYC), summing to 95 s.", "r²SCAN relaxation, 2 runs (8 atoms): 12 s (864 k-points, 4 steps) and 20 s (405 k-points, spin-polarised, 5 steps) on 16 vCPUs (AMD EPYC).", "r²SCAN single point with band energies (8 atoms, 405 k-points, bands at 158 k-points): 37 s on 4 vCPUs (AMD EPYC).", "r²SCAN single point with density of states (8 atoms, 196 k-points, 1,568-point k-mesh for the density of states): 20 s on 4 vCPUs (AMD EPYC).", "r²SCAN+SOC single point with density of states (8 atoms, 196 k-points, 1,568-point k-mesh for the density of states): 24 s on 16 vCPUs (AMD EPYC).", "Together these used 26 vCPU-minutes."]}}